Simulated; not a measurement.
{"formula": "TiPdAgIn", "space_group": "F-43m", "property": "Bader charges", "method": {"name": "r²SCAN, with Bader's analysis of the density", "program": "our DFT code", "known_error": "In our tests on over 100 crystals, our DFT code's and VASP's mean charges of an element differed by 0.01 e in the median, and by about 0.3 e at most, in perchlorates, where our DFT code's match a calculation with all the electrons."}, "notes": ["A Bader charge is not an oxidation state: in a salt it's usually smaller, and in an alloy it also counts how the atoms share the space.", "Our own script averages the atoms' charges, and gives any maximum of the density on a bond between two like atoms of a non-metal or metalloid to those atoms.", "Electrons between the atoms, as in an electride, count as an atom's unless the density has a maximum there."], "structure": {"cell": {"a": 6.49}, "sites": [["Ti", "4a", 0, 0, 0], ["Pd", "4c", 0.25, 0.25, 0.25], ["Ag", "4d", 0.75, 0.75, 0.75], ["In", "4b", 0.5, 0.5, 0.5]], "relaxed_in": "r²SCAN", "starting_structure": "a calculated one from the Alexandria database"}, "values": {"mean_charges_e": {"Ti": 1.41, "Pd": -1.08, "Ag": -0.61, "In": 0.28}, "mean_basin_volumes_Å3": {"Ti": 11.1, "Pd": 20.7, "Ag": 19.0, "In": 17.6}}, "ground_state": {"method": "r²SCAN", "program": "our DFT code", "energy_above_hull_meV_per_atom": 50, "magnetic_order": "none"}, "run_times": {"this_property": ["Our DFT code, r²SCAN single point with Bader charges (4 atoms, 15×15×15 k-mesh): 11 s on 4 vCPUs (AMD EPYC)."]}}